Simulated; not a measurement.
{"formula": "Ga4SnSe7", "space_group": "Pc", "property": "electronic permittivity and Born charges", "method": {"name": "HSE06 perturbation theory, with the ions held, on the structure from r²SCAN+rVV10", "program": "dft", "known_error": "In our tests of HSE06 on 19 crystals without moments, the electronic permittivity was typically 2% from the measured one, and at worst 35% too low."}, "notes": ["Those differ slightly, which adds to the error of any difference between the runs, and can by itself fail a check.", "The indices and the reflectance, at normal incidence, hold well below the gap and above the vibrations, and the polarisability is by Clausius and Mossotti's relation. A single permittivity is a mean over directions, and the single index and the reflectance follow from the mean electronic permittivity. The principal indices are listed lowest first, and the birefringence is their spread.", "Tensors have x along a and y in the plane of a and b, and a Born tensor is that of the atom at its site's listed position, with a row for each direction of the field. An element's sites are numbered in the structure's order.", "The structure's stability wasn't tested in HSE06.", "The values leave out spin–orbit coupling.", "The remaining notes are on the crystal's structure and ground state.", "The gap in r²SCAN+rVV10 is typically 20 to 30% too narrow, by our tests."], "caution": "Some of these results are doubtful; see the notes after them.", "values": {"electronic_permittivity": 6.55, "refractive_index": 2.56, "principal_refractive_indices": [2.488, 2.591, 2.599], "birefringence": 0.111, "reflectance_below_the_gap": 0.192, "electronic_polarisability_Å3_per_formula_unit": 49.1, "electronic_permittivity_tensor": [[6.71, 0, 0], [0, 6.19, 0], [0, 0, 6.76]], "born_charges_e": [{"site": "Ga1", "mean": 2.42, "tensor": [[2.74, -0.34, -0.29], [0.36, 2.57, 0.63], [-0.32, 1.05, 1.96]]}, {"site": "Ga2", "mean": 2.55, "tensor": [[2.46, 0.01, 0.07], [0.13, 2.81, 0.78], [0.11, 0.63, 2.38]]}, {"site": "Ga3", "mean": 2.56, "tensor": [[2.83, 0.12, -0.29], [0.12, 1.97, -0.28], [0.13, -0.11, 2.87]]}, {"site": "Ga4", "mean": 2.48, "tensor": [[2.73, 0.35, 0.26], [-0.37, 2.53, 0.57], [0.35, 0.91, 2.17]]}, {"site": "Sn", "mean": 2.69, "tensor": [[2.88, -0.22, 0.18], [-0.15, 1.55, 0.07], [-0.08, 0.12, 3.65]]}, {"site": "Se1", "mean": -1.75, "tensor": [[-2.41, 0.39, -0.28], [0.01, -1.15, -0.3], [-0.2, -0.5, -1.7]]}, {"site": "Se2", "mean": -1.76, "tensor": [[-2.23, 0.01, -0.13], [0.04, -2.24, 0.04], [-0.06, -0.07, -0.81]]}, {"site": "Se3", "mean": -1.72, "tensor": [[-1.33, -0.02, 0.07], [-0.16, -1.69, -0.73], [-0.05, -0.63, -2.13]]}, {"site": "Se4", "mean": -1.91, "tensor": [[-1.44, 0.54, 0.39], [0.39, -2.02, 0.23], [0.25, 0.27, -2.27]]}, {"site": "Se5", "mean": -1.74, "tensor": [[-2.32, -0.3, 0.37], [-0.03, -1.2, -0.42], [0.15, -0.37, -1.7]]}, {"site": "Se6", "mean": -1.87, "tensor": [[-2.46, 0.03, 0.01], [0.03, -1.02, -0.16], [0.04, -0.64, -2.13]]}, {"site": "Se7", "mean": -1.95, "tensor": [[-1.46, -0.45, -0.35], [-0.46, -2.11, 0.1], [-0.32, 0.77, -2.28]]}]}, "structure": {"cell": {"a": 7.592, "b": 6.676, "c": 13.044, "beta": 106.78}, "sites": [["Ga", "2a", 0, 0.0614, 0], ["Ga", "2a", 0.2489, 0.4238, 0.5076], ["Ga", "2a", 0.3726, 0.2476, 0.2429], ["Ga", "2a", 0.5031, 0.073, 0.0028], ["Sn", "2a", 0.847, 0.3685, 0.1936], ["Se", "2a", 0.0909, 0.0583, 0.194], ["Se", "2a", 0.2115, 0.2444, 0.9232], ["Se", "2a", 0.3727, 0.413, 0.695], ["Se", "2a", 0.487, 0.2683, 0.4393], ["Se", "2a", 0.6096, 0.0537, 0.1965], ["Se", "2a", 0.7293, 0.2676, 0.9535], ["Se", "2a", 0.9539, 0.2745, 0.4344]], "relaxed_in": "r²SCAN+rVV10", "starting_structure": "a measured one from the Crystallography Open Database"}, "ground_state": {"method": "r²SCAN+rVV10", "program": "dft", "energy_above_hull_meV_per_atom": 0, "magnetic_order": "none"}, "notes_on_the_results": {"notes": ["The field's k-mesh was a little too coarse. So HSE06's response is corrected by two thirds of the change that r²SCAN shows from that mesh to a converged one, since HSE06's electronic permittivity changed by about that share in our tests. Uncorrected, the mean electronic permittivity is 6.40."]}, "run_times": {"this_property": ["HSE06 single point (24 atoms, 12 k-points): 45 s on 16 vCPUs (AMD EPYC).", "HSE06 DFPT permittivity and Born charges with their ground state (24 atoms, 12 k-points): 41 min on 32 vCPUs (Intel Xeon).", "r²SCAN DFPT permittivity and Born charges with their ground state (24 atoms, 12 k-points): 4.6 min on 16 vCPUs (AMD EPYC).", "r²SCAN DFPT permittivity and Born charges with their ground state (24 atoms, 24 k-points, further k-points of its own for the field's response): 4.6 min on 16 vCPUs (AMD EPYC).", "Together these used 24 vCPU-hours."]}}